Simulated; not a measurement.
{"fragment": "SiI3CH3", "formula": "SiCH3I3", "face": "ZrSi₂(021)", "about": "Part of a network of reactions for the thermal atomic layer deposition of ZrSi2 on itself. The slab was cut from the crystal at rev-vdW-DF2's lattice (a = 3.698, b = 14.789, c = 3.674 Å), and is 8.9 Å thick, with its lowest 56% of atoms held and Si outermost. In rev-vdW-DF2 it had the lowest surface energy, by only 2.8%, of 36 endings of 9 low-index faces that aren't polar, each in its smallest cell, at chemical potentials midway between those of the film's equilibria with its two neighbouring solids. In rev-vdW-DF2's tests of this slab with Cl, CO and an adatom, a finer k-mesh than the energies' moved an energy of adsorption by up to 0.02 eV (1.3%), a wider cell (where the site was the same) by 0.03 eV (2.3%), and more held layers by 0.10 eV (7.1%), where the percentages are of those energies' mean size. By rev-vdW-DF2's static energies this ending would take up more Si even at the film's Si-poor limit, so a lone fragment here binds to a face that would probably be partly covered.", "method": "Plane-wave PAW DFT. rev-vdW-DF2 made the structures and vibrations, from starts that learned potentials proposed, and r²SCAN+rVV10, optB88-vdW and RPBE are single points on those structures. optB88-vdW is close kin to rev-vdW-DF2, so their agreement shows little, and RPBE has no dispersion, so it binds large fragments too weakly. A star marks what is adsorbed. Each fragment is alone in its cell on a clean face, where a film that grows is crowded and rough. Energies are electronic, with no zero-point energy unless they say so. The slab is Zr18Si36, with its lowest 30 atoms held, in a cell of 0.92 nm² by 27.5 Å, with a dipole correction. Its k-mesh is 2×2 shifted for structures and 3×3 for energies, which are extrapolated from a Gaussian smearing of 0.2 eV. Each energy had a search for lower electronic states. rev-vdW-DF2's also tested for a magnet, and the other methods have spin only where it found one. Free molecules and solids were relaxed in rev-vdW-DF2 too, in cells and meshes of their own, and each method has one cutoff for them and the slab. Atoms count as bonded within 1.22 times the sum of their covalent radii plus 0.1 Å, and hollows of different stacking aren't told apart. Wavenumbers are with the slab held still, so by the reduced mass the stretch of a bond to one of its atoms is too low, by up to about half where that atom is much the lighter.", "search": "The learned potential PET-MAD relaxed 112 starts, which were made by bringing the free molecule down onto the face, so a form that lies behind a barrier isn't among them. It then tried 96 changes to the lowest. Another learned potential relaxed 144 more starts. DFT relaxed 5 of the proposed structures.", "known_errors": ["Against 9 binding energies of H, O and small molecules on Ru, Rh and Ir, derived from measurements, the mean absolute error was 0.33 eV (29% of the mean size) in rev-vdW-DF2, 0.49 (43%) in r²SCAN+rVV10, 0.33 (29%) in optB88-vdW and 0.29 (25%) in RPBE. In rev-vdW-DF2, all of them were too strong. RPBE's error is mostly that of NH₃ and two alkanes, which it binds too weakly or not at all. In rev-vdW-DF2, 7 differences between them of over 0.2 eV (0.61 on average) were 25% off, and 100% had the right sign. So rev-vdW-DF2 missed our pass mark (0.2 eV and 25%, with differences under 50% off and 85% right in sign). Trends between faces are barely tested. No measured case had a halogen, a precursor or a large ligand, or was on Mo or a compound.", "A random 75 early fragments were searched again, about three times as hard and from another seed. In rev-vdW-DF2 that found a state over 0.1 eV lower (3% of a mean formation energy) in 6 of them, by at most 0.8 eV. The larger ones among them had had about 50 to 65 starts on PET-MAD, where later ones have 112."], "adsorption_energy_eV": {"reaction": "SiI3CH3(g) → SiI3CH3*", "rev-vdW-DF2": -0.81, "r²SCAN+rVV10": -0.74, "optB88-vdW": -0.87, "RPBE": 0.6, "range": "1.47 eV, 195% of their mean size (0.13 eV without RPBE)", "signs": "differ, but only by RPBE's"}, "formation_energy_eV": {"reaction": "CH4(g) + SiH4(g) + 3 HI(g) → SiI3CH3* + 4 H2(g)", "rev-vdW-DF2": -2.77, "r²SCAN+rVV10": -2.78, "optB88-vdW": -2.88, "RPBE": -0.98, "range": "1.90 eV, 81% of their mean size (0.11 eV without RPBE)", "signs": "agree"}, "desorption": {"about": "Whole, by detailed balance with an ideal gas, assuming that every collision sticks with no barrier, on 15 sites a nm². It may react sooner. The adsorbate's atoms vibrate harmonically on a rigid slab, with imaginary modes and those under 50 cm⁻¹ raised to that, which understates the entropy of what is loosely bound.", "°C": [200, 300, 400], "rev-vdW-DF2_zero_point_change_on_adsorbing_eV": 0.01, "free_energy_of_adsorption_at_10_Pa_eV": {"rev-vdW-DF2": [0.53, 0.8, 1.06], "r²SCAN+rVV10": [0.6, 0.87, 1.13], "optB88-vdW": [0.47, 0.74, 1.0]}, "log10_rate_constant_per_s": {"rev-vdW-DF2": [9.2, 10.6, 11.5], "r²SCAN+rVV10": [10.0, 11.2, 12.0], "optB88-vdW": [8.6, 10.1, 11.0], "range": [1.4, 1.1, 1.0]}, "unbound_at_this_structure_or_too_weakly_bound_for_a_rate_in": ["RPBE"]}, "in_rev-vdW-DF2": {"bonded": "I to 1 Zr (×2)", "bonds_to_the_slab_Å": {"I6–Zr(s)": [3.25], "I8–Zr(s)": [3.25]}, "own_bonds_Å": {"C1–H2": 1.1, "C1–H3": 1.1, "C1–H4": 1.1, "C1–Si5": 1.87, "Si5–I6": 2.51, "Si5–I7": 2.49, "Si5–I8": 2.51}, "bader_charge_e": -0.08, "bader_charges_e": {"C1": -0.72, "H2": 0.04, "H3": 0.04, "H4": 0.04, "Si5": 1.75, "I6": -0.41, "I7": -0.41, "I8": -0.41}, "work_function_eV": {"clean": 4.95, "with_it": 3.68}, "d_band_centre_of_the_bonded_atoms_when_clean_eV": 1.31, "largest_move_of_a_slab_atom_Å": 0.15, "wavenumbers_cm-1": "17 25 32 34 47 51 71 72 111 144 148 169 210 333 339 690 768 770 1225 1394 1395 2947 3034 3036", "poses_and_their_eV_above_it_on_the_structures_mesh": [["I to 1 Zr (×2)", 0.0], ["I to 1 Zr (×2)", 0.05], ["I to 1 Zr", 0.06], ["I to 1 Zr", 0.08], ["I to 1 Zr (×2)", 0.09]], "structure_Å": "C1 0.00 0.00 4.96; H2 0.91 0.47 5.36; H3 -0.88 0.59 5.27; H4 -0.09 -1.02 5.36; Si5 0.10 -0.07 3.09; I6 -2.02 -1.10 2.22; I7 2.10 -1.41 2.43; I8 0.26 2.29 2.22; Zr(s) -2.16 -0.77 -1.01; Zr(s) -0.10 2.30 -1.01"}, "run_times": ["a search for a fragment's poses with the learned potential PET-MAD (62 atoms): 564 s on 16 vCPUs (Intel Xeon).", "relaxations with a learned potential, and not DFT (62 atoms): 30 s on one shared H100.", "rev-vdW-DF2 relaxation of a slab, 6 runs (54 to 62 atoms): 18 to 431 s each on 16 vCPUs (AMD EPYC, Intel Xeon).", "rev-vdW-DF2 single point on a slab, with a search for lower electronic states, 3 runs (54 to 62 atoms): 10 to 330 s each on 16 vCPUs (AMD EPYC, Intel Xeon).", "r²SCAN+rVV10 single point on a slab, with a search for lower electronic states, 2 runs (54 to 62 atoms): 115 to 227 s each on 16 vCPUs (Intel Xeon).", "optB88-vdW single point on a slab, with a search for lower electronic states, 2 runs (54 to 62 atoms): 46 to 75 s each on 16 vCPUs (AMD EPYC, Intel Xeon).", "RPBE single point on a slab, with a search for lower electronic states, 2 runs (54 to 62 atoms): 38 to 42 s each on 16 vCPUs (Intel Xeon).", "rev-vdW-DF2 force constants of an adsorbate by finite differences in the DFT code, 2 runs (62 atoms): 343 to 401 s each on 16 vCPUs (Intel Xeon)."]}